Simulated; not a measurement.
{"formula": "UCuSb2", "space_group": "P2_1/m", "property": "Bader charges", "method": {"name": "r²SCAN, with Bader's analysis of the density", "program": "our DFT code", "known_error": "In our tests on over 100 crystals, our DFT code's and VASP's mean charges of an element differed by 0.01 e in the median, and by about 0.3 e at most, in perchlorates, where our DFT code's match a calculation with all the electrons."}, "notes": ["Sites are numbered by element in the order of the structure's list, and are given only where an element's atoms differ by 0.05 e or more.", "A Bader charge is not an oxidation state: in a salt it's usually smaller, and in an alloy it also counts how the atoms share the space.", "Our own script averages the atoms' charges, and gives any maximum of the density on a bond between two like atoms of a non-metal or metalloid to those atoms.", "Electrons between the atoms, as in an electride, count as an atom's unless the density has a maximum there.", "The values leave out spin–orbit coupling.", "The remaining notes are on the crystal's structure and ground state.", "A partly filled 5f shell has several states in r²SCAN, and a calculation can end in one that is up to 0.1 eV per atom above the lowest, with another gap and another ranking of the magnetic orders. In our tests, r²SCAN's volumes for metals with moments on uranium ran from 4% too small to 7% too large. An order of the 5f electrons can distort a crystal far more here than it really does: in our tests it strained a cubic one by 3.5%.", "DFT can miss strong correlation in the 5f bands of uranium, so the real states at the Fermi level may be quite different.", "r²SCAN can give a metal moments that are too large, or that the real one lacks, and can choose the wrong order."], "caution": "The crystal's structure or ground state is in some doubt; see the notes after the results.", "values": {"mean_charges_e": {"U": 1.48, "Cu": -0.13, "Sb": -0.68}, "charges_of_unlike_sites_e": {"Sb1": -0.79, "Sb2": -0.56}, "mean_basin_volumes_Å3": {"U": 22.6, "Cu": 14.6, "Sb": 28.2}}, "structure": {"cell": {"a": 4.372, "b": 4.303, "c": 9.94, "beta": 91.12}, "sites": [["U", "2e", 0.2384, 0.25, 0.2512], ["Cu", "2e", 0.7795, 0.25, 0.9988], ["Sb", "2e", 0.2685, 0.25, 0.8448], ["Sb", "2e", 0.7478, 0.25, 0.4991]], "relaxed_in": "r²SCAN", "starting_structure": "a calculated one from the Materials Project"}, "ground_state": {"method": "r²SCAN", "program": "our DFT code", "energy_above_hull_meV_per_atom": 3, "magnetic_order": "ferromagnetic", "kind_of_order_is_decided_in_this_method": false}, "notes_on_the_results": {"notes": ["The remaining notes are on the crystal's structure and ground state.", "The crystal's relaxation began in space group P4/nmm with 8 atoms in the primitive cell, and didn't keep that symmetry.", "The ground state's moments on uranium are the spins alone, without the orbital moments that spin–orbit coupling brings. The real moments on uranium, and their order, may be quite different, and in many such metals they vanish.", "The magnetic order is undecided, since an order that lay near or below parallel spins in rougher runs has no final run on this structure."]}, "run_times": {"this_property": ["Our DFT code, r²SCAN single point with Bader charges (16 atoms, 256 k-points, spin-polarised): 5.4 min on 16 vCPUs (AMD EPYC)."]}}